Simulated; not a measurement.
{"formula": "Ti2AlN", "space_group": "R3m", "property": "surface energy and work function", "of": {"face": "(1 0 -1 1)", "terminations": ["Al, with Ti at 0.57 Å beneath it as cut", "N, with Ti at 0.99 Å beneath it as cut"]}, "method": {"name": "r²SCAN on a slab", "program": "dft", "known_error": "In our r²SCAN tests, work functions were 0.2 eV too low on average and up to 0.7 (37 faces of 16 crystals), and five elements' mean surface energies within 21% of measurement; compounds' are untested."}, "notes": ["The surface stress is rough: in our test on one face of a metal, it went from 0.8 to 1.9 N/m with the mesh and the thickness.", "The cut breaks 24.4 Ti–Ti (2.90 to 2.97 Å), 14.6 Ti–N (2.07 to 2.08 Å), 9.8 Al–Al (2.97 Å) and 9.8 Ti–Al (2.82 to 2.85 Å) bonds per nm², for the two new faces together.", "The slab's two sides differ, so its energy and stress are their means, and any pair of numbers is in the order of the terminations.", "The slab is bare and stoichiometric. A learned potential (PET-OMat) chose its cut and starting positions, from which r²SCAN relaxed it, with its middle held. A reconstruction may have been missed, and no other thickness was tried."], "caution": "The crystal's structure or ground state is in some doubt; see the notes after the results.", "structure": {"cell": {"a": 2.968, "c": 20.575}, "sites": [["Ti", "3a", 0, 0, 0], ["Ti", "3a", 0, 0, 0.2196], ["Al", "3a", 0, 0, 0.4425], ["N", "3a", 0, 0, 0.6105]], "relaxed_in": "r²SCAN", "starting_structure": "a calculated one from the Alexandria database", "slab": {"atoms": 24, "thickness_A": 15.3, "surface_cell": {"a": 2.97, "b": 7.07, "gamma": 102.1}}}, "values": {"mean_surface_energy_J_per_m2": 2.44, "work_function_eV": [4.48, 4.67], "mean_tensile_surface_stress_averaged_over_directions_N_per_m": 0.4, "outer_atoms_move_out_from_slab_middle_A": [{"Al": -0.2}, {"N": -0.2}]}, "ground_state": {"method": "r²SCAN", "program": "dft", "energy_above_hull_meV_per_atom": 25, "magnetic_order": "none"}, "notes_on_the_results": {"notes": ["Another cut of this face gives 2.51 J/m², as the mean of its two sides.", "The remaining notes are on the crystal's structure and ground state.", "The crystal lies 25 meV per atom above another structure of this formula, one from the Materials Project in space group P6_3/mmc."]}, "run_times": {"this_property": ["The learned potential PET-OMat, first guess at the structure, which DFT may not use (4 atoms): 9 s on 4 vCPUs (AMD EPYC).", "The learned potential PET-OMat, screening and relaxations of candidate slabs, 4 runs (at most 112 atoms): from 31 s (1 face) to 2.1 min (13 faces) on 16 vCPUs, summing to 4.1 min.", "r²SCAN relaxation in a fixed cell, 3 runs (24 atoms, 78 k-points, cell with vacuum): from 52 s (5 steps) to 80 s (4 steps) on 16 vCPUs (AMD EPYC), summing to 3.4 min.", "r²SCAN relaxation in a fixed cell, 2 runs (8 atoms, 169 k-points, cell with vacuum, 4 steps): 13 s each on 4 vCPUs (AMD EPYC).", "r²SCAN single point, 3 runs (24 atoms, 152 k-points, cell with vacuum): 53 to 98 s each on 16 vCPUs (AMD EPYC), summing to 3.8 min.", "r²SCAN single point, 5 runs: from 22 s (8 atoms, 361 k-points, cell with vacuum) to 77 s (4 atoms, 3,952 k-points) on 4 vCPUs (AMD EPYC), summing to 4.0 min.", "Together these used 3.3 vCPU-hours.", "These runs were for 5 cuts of its faces together."]}}